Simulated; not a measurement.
{"formula": "LiMn4O8", "space_group": "P2_12_12_1", "property": "a calculation that gave no result", "of": {"calculation": "magnetocrystalline anisotropy", "settings": {"functional": "r2SCAN", "self-consistent": false}}, "method": {"name": "magnetocrystalline anisotropy, for the crystal as relaxed in r²SCAN+U (U = 1.7 eV on Mn)", "program": "dft"}, "notes": ["The remaining notes are on the crystal's structure and ground state.", "In our tests on oxides, the gap in r²SCAN with a U missed measured ones by 0.5 eV on average, and was about as often too wide as too narrow.", "r²SCAN+U can choose the wrong magnetic order, or give one to a crystal that really has none.", "With a U, an order of the d orbitals can distort a crystal far more than it really does."], "structure": {"cell": {"a": 8.079, "b": 8.092, "c": 8.36}, "sites": [["Li", "4a", 0.0052, 0.0047, 0.4991], ["Mn", "4a", 0.1205, 0.8719, 0.8741], ["Mn", "4a", 0.1216, 0.1263, 0.1249], ["Mn", "4a", 0.1251, 0.3825, 0.3658], ["Mn", "4a", 0.127, 0.6243, 0.614], ["O", "4a", 0.1043, 0.8994, 0.1342], ["O", "4a", 0.1051, 0.111, 0.8994], ["O", "4a", 0.1155, 0.616, 0.3865], ["O", "4a", 0.1162, 0.3894, 0.5931], ["O", "4a", 0.1346, 0.631, 0.8466], ["O", "4a", 0.1359, 0.1473, 0.3553], ["O", "4a", 0.1371, 0.3676, 0.1348], ["O", "4a", 0.1456, 0.8572, 0.6197]], "relaxed_in": "r²SCAN+U (U = 1.7 eV on Mn)", "starting_structure": "a measured one from the Crystallography Open Database"}, "ground_state": {"method": "r²SCAN+U", "program": "dft", "energy_above_hull_meV_per_atom": 34, "magnetic_order": "antiferromagnetic"}, "notes_on_the_results": {"notes": ["The anisotropy is not settled, since the spins' response to spin–orbit coupling comes out unstable. An unstable response may be the method's fault, or the calculated collinear order may be no minimum.", "The remaining notes are on the crystal's structure and ground state.", "The crystal's relaxation began in space group P2_13 with 52 atoms in the primitive cell, and didn't keep that symmetry."]}, "run_times": {"this_calculation": ["r²SCAN single point with force-theorem magnetic anisotropy, stopped by an error, 3 runs (52 atoms, 3×3×3 k-mesh, spin-polarised): 6.2 to 12 min each on 16 vCPUs (Intel Xeon), summing to 25 min."]}}